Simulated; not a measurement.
{"formula": "Mo8Cr", "space_group": "I4/mmm", "property": "Bader charges", "method": {"name": "r²SCAN, with Bader's analysis of the density", "program": "our DFT code", "known_error": "In our tests on over 100 crystals, our DFT code's and VASP's mean charges of an element differed by 0.01 e in the median, and by about 0.3 e at most, in perchlorates, where our DFT code's match a calculation with all the electrons."}, "notes": ["A Bader charge is not an oxidation state: in a salt it's usually smaller, and in an alloy it also counts how the atoms share the space.", "Our own script averages the atoms' charges, and gives any maximum of the density on a bond between two like atoms of a non-metal or metalloid to those atoms.", "Electrons between the atoms, as in an electride, count as an atom's unless the density has a maximum there.", "The remaining notes are on the crystal's structure and ground state.", "r²SCAN puts the magnetic metals Cr, Fe and Co too low in energy beside many of their compounds, so one that has been made can seem unstable, most of all where that element is among its competing phases.", "r²SCAN can give a metal moments that are too large, or that the real one lacks, and can choose the wrong order."], "values": {"mean_charges_e": {"Mo": -0.03, "Cr": 0.27}, "mean_basin_volumes_Å3": {"Mo": 15.7, "Cr": 12.0}}, "structure": {"cell": {"a": 9.375, "c": 3.129}, "sites": [["Mo", "8h", 0.3348, 0.3348, 0], ["Mo", "8i", 0.3311, 0, 0], ["Cr", "2a", 0, 0, 0]], "relaxed_in": "r²SCAN", "starting_structure": "a calculated one from the Alexandria database"}, "ground_state": {"method": "r²SCAN", "program": "our DFT code", "energy_above_hull_meV_per_atom": 63, "magnetic_order": "antiferromagnetic"}, "run_times": {"this_property": ["Our DFT code, r²SCAN single point with Bader charges (18 atoms, 324 k-points, spin-polarised): 51 s on 16 vCPUs (AMD EPYC)."]}}